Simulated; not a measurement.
{"formula": "Y3ZrO", "space_group": "Pm-3m", "property": "optical response and colour of a metal", "method": {"name": "r²SCAN", "program": "dft", "known_error": "In our tests on 21 metals, its reflectance near 633 nm missed the measured one by 4 percentage points in the median, but by 19 to 28 in copper, TiN and AuAl₂, and in an earlier test by 38 in VN."}, "notes": ["The spectrum is that of independent particles, without local fields or spin–orbit coupling. The free electrons' damping isn't calculated, but taken as 0.1 eV. The transitions between bands are smeared by 0.1 eV, and their lifetimes, which would smooth peaks and dips, are left out.", "A reflectance is a flat surface's at normal incidence, and the colour is that of its mirror reflection in daylight. They and ε are means over polarisations. The film is free-standing and has that mean ε, and the sunlight is AM1.5G. The sphere is far smaller than the wavelength, and a value for a range is a mean over photon energy.", "These are the figures of the magnetic order that is given, and can change much with that order. The plasma energy and colour can be far off if the moments are false. Its magnetic order, with its orbitals, has less symmetry than the structure, and so adds to any difference between polarisations. Domains, or warmth, would average that part out.", "The lowest plasmon is taken as the first energy at which ε₁ rises through zero with an ε₂ under 2, or under 5 if that zero is sharp. The strongest peak of energy loss can lie far higher. Over 8 eV ε₁ often grazes zero, so the plasmon can be many eV wide, and another zero could have counted. Its energy hasn't been tested against measurement.", "The remaining notes are on the crystal's structure and ground state.", "r²SCAN can give a metal moments that are too large, or that the real one lacks, and can choose the wrong order."], "caution": "The crystal's structure or ground state is in some doubt; see the notes after the results.", "structure": {"cell": {"a": 4.886}, "sites": [["Y", "3c", 0, 0.5, 0.5], ["Zr", "1a", 0, 0, 0], ["O", "1b", 0.5, 0.5, 0.5]], "relaxed_in": "r²SCAN", "starting_structure": "a calculated one from the Alexandria database"}, "values": {"unscreened_plasma_energy_of_free_electrons_eV": 2.37, "polarisation_of_plasmon_and_onset": "in the direction in which the crystal conducts best", "lowest_plasmon_eV": 8.22, "interband_onset_eV": null, "reflectance_percent": {"450 nm": 49, "550 nm": 49, "633 nm": 54, "650 nm": 53}, "permittivity_at_633_nm": {"ε1": -2.5, "ε2": 16}, "interband_ε2": {"0.5 eV": 38, "0.75 eV": 32, "1 eV": 30, "1.25 eV": 28, "1.5 eV": 21, "2 eV": 16, "3 eV": 9.7, "5 eV": 3.9}, "plasmonic_quality_−ε1/ε2_at_633_nm": 0.15, "colour_CIELAB": {"L*": 76, "a*": 4, "b*": 2, "C*": 5}, "sunlight_absorbed_by_an_opaque_piece_percent": 46, "daylight_through_a_10_nm_film_percent": 33, "width_of_hyperbolic_range_eV": null, "absorption_of_a_small_sphere_in_water_um2_per_um3": {"400 to 700 nm": 21, "700 to 1350 nm": 6.1}, "mean_interband_ε2_from_800_to_2500_nm": 30}, "ground_state": {"method": "r²SCAN", "program": "dft", "energy_above_hull_meV_per_atom": 127, "magnetic_order": "antiferromagnetic"}, "notes_on_the_results": {"notes": ["The free electrons' plasma energy is 2.37 eV (2.8 along c, 2.1 along b and 2.1 along a). The plasmon is given for light polarised in the direction in which the crystal conducts best. That polarisation's ε₁ first rises through zero at 0.60 eV, but with an ε₂ of 33 that is too damped to count as a plasmon. The lowest zero that is sharp, or has little loss, is the plasmon at 8.22 eV.", "Up to 8 eV, the mean ε₂ of the transitions between bands has a local peak of 5.1 at 5.7 eV. For light polarised in the direction in which the crystal conducts best, the ε₂ of the transitions between bands is already over 1 at 0.3 eV, the lowest energy that is looked at, so no onset is given. A clear window, in which it stays under 1 just above the plasmon, is looked for only where the plasmon lies under 5 eV.", "At 633 nm, by axis, ε is −4.7 + 17i along a, −4.7 + 17i along b and 1.7 + 15i along c. Depending on the polarisation, the reflectance runs from 47 to 57%, a contrast of 10 points.", "Between 0.5 and 5 eV, a small sphere of it in water absorbs with its most prominent peak at 4.44 eV, where its cross-section for each volume is 88 μm² per μm³ and ε is −1.8 + 4.7i for the polarisation that absorbs most. The sphere's plasmon needs ε₁ near −3.5 and a small ε₂.", "From 1.64 eV to 2.11 eV, ε₁ is negative for one polarisation and positive for another, and that is the widest of several such stretches. But to count as hyperbolic it has to be larger in size than ε₂ in both, and no such range is 0.05 eV wide. Within that stretch it comes nearest at 1.92 eV, where ε is −4.1 + 18i along a and 1.9 + 15i along c.", "The order of its spins splits polarisations that the structure makes alike, so its contrast between polarisations and any hyperbolic range may owe something to that order, and aren't given as values.", "The remaining notes are on the crystal's structure and ground state.", "In its magnetic order, a distortion strains the crystal by up to 2.9%, which is averaged out in the structure that is given."]}, "run_times": {"this_property": ["r²SCAN single point with independent-particle optics (10 atoms, 384 k-points, 106 empty bands, spin-polarised): 53 min on 16 vCPUs (Intel Xeon)."]}}